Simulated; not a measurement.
{"step": "RuF* + H* → Ru* + HF*", "face": "RuAl(110)", "about": "Part of a network of reactions for the thermal atomic layer deposition of RuAl on itself. The slab was cut from the crystal at rev-vdW-DF2's lattice (a = 2.993 Å), and is 6.3 Å thick, with its lowest 50% of atoms held and Al and Ru outermost. In rev-vdW-DF2 its surface energy is 42% above that of the lowest face that was tried, (100), at chemical potentials midway between those of the film's equilibria with its two neighbouring solids. In rev-vdW-DF2's tests of this slab with Cl, CO and an adatom, a finer k-mesh than the energies' moved an energy of adsorption by up to 0.007 eV (0.4%), a wider cell (where the site was the same) by 0.01 eV (0.6%), and more held layers by 0.05 eV (2.7%), where the percentages are of those energies' mean size. The clean slab has no moment in rev-vdW-DF2, but r²SCAN+rVV10 has a magnetic state that is 1 meV an atom lower, which isn't used.", "method": "Plane-wave PAW DFT in our DFT code. rev-vdW-DF2 made the structures and vibrations, from starts that learned potentials proposed, and r²SCAN+rVV10, optB88-vdW and RPBE are single points on those structures. optB88-vdW is close kin to rev-vdW-DF2, so their agreement shows little, and RPBE has no dispersion, so it binds large fragments too weakly. A star marks what is adsorbed. Each fragment is alone in its cell on a clean face, where a film that grows is crowded and rough. Energies are electronic, with no zero-point energy unless they say so. The slab is Al32Ru32, with its lowest 32 atoms held, in a cell of 1.01 nm² by 22.5 Å, with a dipole correction. Its k-mesh is 2×2 shifted for structures and 3×3 for energies, which are extrapolated from a Gaussian smearing of 0.2 eV. Each energy had a search for lower electronic states. rev-vdW-DF2's also tested for a magnet, and the other methods have spin only where it found one. Wavenumbers are with the slab held still, so by the reduced mass the stretch of a bond to one of its atoms is too low, by up to about half where that atom is much the lighter. Reactants and products are each at their lowest found, and apart, from runs that aren't among those timed here. Atoms count as bonded within 1.22 times the sum of their covalent radii plus 0.1 Å, and hollows of different stacking aren't told apart.", "search": "The learned potential PET-MAD began 18 scans and 40 guesses with the bonds half made, and refined the lowest, which it also tried at 24 other places. Another learned potential climbed from 32 copies of the lowest tops. DFT tried 3 of the lowest paths, and a lower one may exist. Moves between sites and conformers are taken to be faster than the step. One calculator jumped between all these structures, which is the likely cause of any warning on its trajectory's energy.", "known_errors": ["Against 15 barriers of small molecules on Ru, Rh, Ir and NiAl, derived from measurements (three are those of functionals that match molecular beams, one of them RPBE), the mean absolute error was 0.41 eV (46% of the mean size) in rev-vdW-DF2, 0.50 (55%) in r²SCAN+rVV10, 0.35 (39%) in optB88-vdW and 0.16 (18%) in RPBE. On average rev-vdW-DF2 put the 7 from the gas 0.56 eV (77%) too low, the 5 splittings on the surface 0.29 eV (31%) too low and the 3 recombinations 0.28 eV (22%) too high. In rev-vdW-DF2, 29 differences between them of over 0.2 eV (0.87 on average) were 58% off, and 86% had the right sign. So rev-vdW-DF2 missed our pass mark (0.2 eV and 25%, with differences under 50% off and 85% right in sign). RPBE met it. Trends between faces are barely tested. No measured case had a halogen, a precursor or a large ligand, or was on Mo or a silicide.", "In all 26 whole reactions that were checked against tabulated enthalpies (of metal halides, carbonyls and RuO₄), all four methods put the way from the gaseous precursor to the film too far uphill, by a mean 1.6 to 1.9 eV a molecule (47% to 57% of the mean size). Their spread doesn't show this error, and how it's shared among the steps is unknown.", "A random 162 steps were searched again on PET-MAD alone, about three times as hard and from another seed. In rev-vdW-DF2 its top was over 0.1 eV lower (about 14% of a typical barrier) in 24, and that much higher in 11. Only 10 of the lower ones were converged saddles that lead to the products, and those were at most 0.5 eV lower.", "As a test of the program alone, VASP made r²SCAN+rVV10 single points on the same structures for 1099 steps of smaller fragments without spin. Its barriers differed from our DFT code's by a mean 0.004 eV (0.6% of their mean size), and by at most 0.03."], "outcome": "The top is a saddle that was converged on DFT's forces, with a negative curvature along its mode. DFT relaxations from its two sides gave the structures before and after it. Those could stop at 0.05 eV/Å, so either may be a shelf and no true minimum. It's the highest point of a path of several stages, not all of which DFT followed.", "top_above_the_reactants_eV": {"rev-vdW-DF2": 1.67, "r²SCAN+rVV10": 1.81, "optB88-vdW": 1.68, "RPBE": 1.73, "range": "0.14 eV, 8% of their mean size (0.14 eV without RPBE)"}, "reaction_energy_eV": {"rev-vdW-DF2": 1.49, "r²SCAN+rVV10": 1.62, "optB88-vdW": 1.47, "RPBE": 1.45, "range": "0.17 eV, 11% of their mean size (0.15 eV without RPBE)", "signs": "agree"}, "rates": {"about": "By transition-state theory, at kT/h over the highest in free energy of the top and the two sides, with no tunnelling, diffusion or count of equivalent paths. Where two fragments meet, a constant is per site, and is to be multiplied by both coverages. The adsorbate's atoms vibrate harmonically on a rigid slab, with imaginary modes and those under 50 cm⁻¹ raised to that, which understates the entropy of what is loosely bound.", "°C": [200, 300, 400], "forward": {"rev-vdW-DF2_zero_point_change_to_the_top_eV": -0.08, "rev-vdW-DF2_prefactor_over_the_top_at_300_°C_per_s": "7.8e+12", "log10_rate_constant_per_s": {"rev-vdW-DF2": [-4.1, -1.1, 1.0], "r²SCAN+rVV10": [-5.7, -2.4, 0.0], "optB88-vdW": [-4.2, -1.2, 1.0], "RPBE": [-4.8, -1.6, 0.6], "range": [1.6, 1.3, 1.0], "range_without_RPBE": [1.6, 1.3, 1.0]}}, "backward": {"rev-vdW-DF2_zero_point_change_to_the_top_eV": -0.13, "rev-vdW-DF2_prefactor_over_the_top_at_300_°C_per_s": "8.1e+11", "log10_rate_constant_per_s": {"rev-vdW-DF2": [11.3, 11.4, 11.5], "r²SCAN+rVV10": [11.3, 11.4, 11.5], "optB88-vdW": [11.1, 11.2, 11.3], "RPBE": [10.3, 10.6, 10.8], "range": [1.0, 0.8, 0.7], "range_without_RPBE": [0.2, 0.2, 0.2]}}}, "in_rev-vdW-DF2": {"apart": {"RuF*": "Ru to 2 Al and 2 Ru", "H*": "H to 2 Ru", "Ru*": "Ru to 2 Al and 2 Ru", "HF*": "no bond to the slab"}, "along_the_path": {"before": {"eV_against_the_top_on_the_structures_mesh": -1.21, "parting_Ru1–F2_Å": 1.88, "forming_F2–H3_Å": 2.9, "bonded": "Ru to 2 Al and 2 Ru; H to 1 Ru"}, "top": {"eV_against_the_top_on_the_structures_mesh": 0.0, "parting_Ru1–F2_Å": 2.14, "forming_F2–H3_Å": 1.3, "bonded": "Ru to 2 Al and 2 Ru; H to 1 Ru"}, "after": {"eV_against_the_top_on_the_structures_mesh": -0.38, "parting_Ru1–F2_Å": 2.48, "forming_F2–H3_Å": 0.97, "bonded": "Ru to 2 Al and 2 Ru"}}, "at_the_top": {"bonds_to_the_slab_Å": {"Ru1–Ru(s)": [2.3, 2.4], "Ru1–Al(s)": [2.61, 2.61], "H3–Ru(s)": [1.88]}, "own_bonds_Å": {"Ru1–F2": 2.14}, "bader_charge_e": -0.78, "bader_charges_e": {"Ru1": -0.39, "F2": -0.64, "H3": 0.26}, "work_function_eV": {"clean": 4.91, "with_it": 5.24}, "d_band_centre_of_the_bonded_atoms_when_clean_eV": -0.83, "largest_move_of_a_slab_atom_Å": 0.17, "wavenumbers_cm-1": "1079i 56 94 119 154 201 432 617 915", "structure_Å": "Ru1 0.00 0.00 1.59; F2 -0.95 -1.34 2.95; H3 -1.24 -1.74 1.74; Al(s) -1.80 1.19 0.12; Al(s) 1.72 -1.30 0.12; Ru(s) -0.99 -1.40 -0.09; Ru(s) 0.91 1.29 -0.08"}}, "run_times": ["a search for a fragment's poses with the learned potential PET-MAD (66 atoms): 118 s on 16 vCPUs (AMD EPYC).", "a search for a step's saddles with the learned potential PET-MAD (67 atoms): 1,302 s on 16 vCPUs (AMD EPYC).", "rev-vdW-DF2 search for a saddle and its ends in our DFT code, with the learned potential PET-MAD choosing the steps (67 atoms): 2,724 s on 16 vCPUs (Intel Xeon).", "rev-vdW-DF2 relaxation of a slab in our DFT code (64 atoms): 22 s on 16 vCPUs (AMD EPYC).", "rev-vdW-DF2 single point on a slab in our DFT code, with a search for lower electronic states, 3 runs (64 to 67 atoms): 40 to 566 s each on 16 vCPUs (Intel Xeon).", "r²SCAN+rVV10 single point on a slab in our DFT code, with a search for lower electronic states, 2 runs (64 to 67 atoms): 60 to 88 s each on 16 vCPUs (AMD EPYC).", "optB88-vdW single point on a slab in our DFT code, with a search for lower electronic states, 2 runs (64 to 67 atoms): 24 to 61 s each on 16 vCPUs (AMD EPYC, Intel Xeon).", "RPBE single point on a slab in our DFT code, with a search for lower electronic states, 2 runs (64 to 67 atoms): 19 to 22 s each on 16 vCPUs (AMD EPYC, Intel Xeon).", "searches for saddles and their ends with a learned potential, and not DFT (67 atoms): 10 s on one shared H100.", "rev-vdW-DF2 force constants of an adsorbate by finite differences in our DFT code (67 atoms): 122 s on 16 vCPUs (AMD EPYC)."]}